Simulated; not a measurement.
{"formula": "Bi7O5F11", "space_group": "C2", "property": "relaxed structure and ground state", "method": {"name": "LDA", "program": "dft", "in_general": "The crystal is relaxed with density functional theory in a plane-wave PAW code, using LDA, the local density approximation, with spin. DFT starts from a learned potential's guess (PET-MAD or PET-OMat) where that lies near the starting structure, and from the starting structure too where the guess goes far. A few collinear magnetic orders are tried wherever a moment survives, and the relaxation keeps the starting symmetry unless such an order lowers it. All this is at 0 K, for perfectly ordered crystals, without zero-point energy, spin–orbit coupling, a Hubbard U or long-range dispersion forces.", "caveats": ["Spin–orbit coupling, which is left out, may narrow this gap. In our tests on 266 insulators with bismuth, pooled over methods from PBE and r²SCAN to hybrids and G₀W₀, it took 0.45 eV off the gap in the median, and up to 1.7.", "Its PAW files were made for PBE, and in tests two programs' LDA formation energies typically differed by 0.01 eV per atom, and by 0.02 in oxides."]}, "values": {"volume_Å3_per_atom": 14.11, "density_g_per_cm3": 8.96, "formation_energy_eV_per_atom": -2.278, "band_gap_eV": 3.91, "least_direct_gap_eV": 3.94, "magnetic_order": "none"}, "structure": {"cell": {"a": 13.263, "b": 5.443, "c": 9.036, "beta": 95.64}, "sites": [["Bi", "2a", 0, 0, 0], ["Bi", "4c", 0.0709, 0.5984, 0.7108], ["Bi", "4c", 0.127, 0.0219, 0.421], ["Bi", "4c", 0.1939, 0.5855, 0.1401], ["O", "2b", 0, 0.8047, 0.5], ["O", "4c", 0.0593, 0.8146, 0.2244], ["O", "4c", 0.1096, 0.7263, 0.9471], ["F", "2b", 0, 0.2999, 0.5], ["F", "4c", 0.0589, 0.3209, 0.2188], ["F", "4c", 0.143, 0.9707, 0.69], ["F", "4c", 0.1742, 0.2367, 0.9798], ["F", "4c", 0.1905, 0.6468, 0.4651], ["F", "4c", 0.2464, 0.9648, 0.2417]], "relaxed_in": "LDA", "starting_structure": "a measured one from the Crystallography Open Database", "before_relaxation": {"space_group": "C2", "cell": {"a": 13.524, "b": 5.529, "c": 9.189, "beta": 96.17}, "sites": [["Bi", "2a", 0, 0, 0], ["Bi", "4c", 0.0689, 0.6034, 0.7129], ["Bi", "4c", 0.1258, 0.0182, 0.4208], ["Bi", "4c", 0.1939, 0.5904, 0.1396], ["O", "2b", 0, 0.7394, 0.5], ["O", "4c", 0.076, 0.8084, 0.23], ["O", "4c", 0.101, 0.7234, 0.958], ["F", "2b", 0, 0.3204, 0.5], ["F", "4c", 0.053, 0.3134, 0.215], ["F", "4c", 0.141, 0.9934, 0.703], ["F", "4c", 0.181, 0.2354, 0.983], ["F", "4c", 0.195, 0.6744, 0.446], ["F", "4c", 0.245, 0.9864, 0.233]]}}, "measured": ["Measured at 293 K: a = 13.524 Å, b = 5.529 Å, c = 9.189 Å and β = 96.17° (European Journal of Solid State and Inorganic Chemistry 31, 943, 1994; COD 6000685). The relaxed volume is 5.0% smaller. In the measured cell, the relaxed fractional coordinates put the farthest atom 0.38 Å from its measured place. One F atom's nearest neighbours in the measured crystal include O at 2.32 Å, and in the relaxed one those two lie 2.75 Å apart."], "notes_on_the_results": {"notes": ["Relaxed Bi₇O₅F₁₁: space group C2, 23 atoms in the primitive cell, 14.11 Å³ per atom, 8.96 g/cm³", "Neighbours: Bi1 has 4 O (2 at 2.17 and 2 at 2.33 Å) and 4 F (2 at 2.67 and 2 at 2.70 Å). Bi2 has 3 O (1 at 2.22, 1 at 2.26 and 1 at 2.33 Å) and 5 F at 2.26 to 2.87 Å [1 more F at 3.32 Å]. Bi3 has 2 O at 2.22 and 2.23 Å and 6 F at 2.23 to 2.63 Å. Bi4 has 2 O at 2.12 and 2.36 Å and 5 F at 2.30 to 2.60 Å [1 more F at 2.96 Å]. O1 and O2 have 4 Bi at 2.22 to 2.36 Å. O3 has 3 Bi (1 at 2.12, 1 at 2.17 and 1 at 2.26 Å). F1 and F2 have 4 Bi at 2.42 to 2.70 Å. F3 and F4 have 3 Bi at 2.26 to 2.67 Å. F5 has 3 Bi (1 at 2.23, 1 at 2.63 and 1 at 2.87 Å). F6 has 3 Bi (1 at 2.34, 1 at 2.40 and 1 at 2.53 Å). The shortest Bi–Bi distance is 3.56 Å.", "DFT ends in this structure both from the starting structure and from a learned potential's guess.", "Formation energy: −2.278 eV per atom, from rhombohedral Bi (space group R-3m), O₂ molecules and F₂ molecules.", "Magnetism: no moments survive from a start with parallel spins.", "Band gap (LDA): 3.91 eV, indirect, from a point near k = (0.25, 0.4, −0.5) to the zone-boundary point k = (1, 0, 0). The least direct gap is 3.94 eV, at the zone-boundary point k = (1, 0, 0). Spin–orbit coupling, which is left out, may narrow this gap. In our tests on 266 insulators with bismuth, pooled over methods from PBE and r²SCAN to hybrids and G₀W₀, it took 0.45 eV off the gap in the median, and up to 1.7. Here k is in the reciprocal axes of the conventional cell."]}, "run_times": {"this_calculation": ["The learned potential PET-MAD, first guess at the structure, which DFT may not use (23 atoms): 12 s on 4 vCPUs (AMD EPYC).", "LDA single point, 3 runs (23 atoms): from 16 s (30 k-points, spin-polarised) to 29 s (120 k-points) on 4 vCPUs (AMD EPYC), summing to 61 s.", "LDA relaxation (23 atoms, 30 k-points, 7 steps): 14 s on 16 vCPUs (AMD EPYC).", "LDA relaxation (23 atoms, 24 k-points, 6 steps): 29 s on 4 vCPUs (AMD EPYC).", "LDA single point with band energies (23 atoms, 30 k-points, bands at 87 k-points): 13 s on 16 vCPUs (AMD EPYC).", "LDA single point with band energies, 2 runs (23 atoms, 30 k-points): 16 s (bands at 15 k-points) and 24 s (bands at 36 k-points) on 4 vCPUs (AMD EPYC).", "Together these used 17 vCPU-minutes."]}}